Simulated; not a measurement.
{"material": "amorphous Al₂O₃", "defect": "Ba in place of Al", "method": "These results are calculated by density functional theory, in the hybrid HSE06 unless a key names another functional. The film is modelled by 6 periodic cells, with no surface, which were chosen from 8 for a low energy and a wide gap. First the learned potential PET-MAD-S 1.6 quenched them from the melt at about 60 K/ps, with springs to keep hot anions from pairing. r²SCAN then aged each by keeping whichever of over 100 local disturbances lowered it, and r²SCAN+rVV10 relaxed it to zero stress. Plain r²SCAN then relaxed its atoms once more. Each site is a random Al atom of a cell. The film only relaxes about the defect, and isn't melted or annealed with it, so an impurity that was there during growth may be bonded otherwise. Our plane-wave PAW DFT code relaxed each charge at fixed volume and spin, first in r²SCAN (500 eV) from distorted starts and from the neighbouring charges' structures, and then in HSE06 (450 eV) from the best of those, at the k-point (¼, ¼, ¼), with Γ too for the band edges. Spin–orbit coupling and zero-point motion are left out. Charged cells have Kumagai and Oba's correction, and vertical levels that of Gake et al., both in our own code, with the film's dielectric constants from perturbation theory in r²SCAN, at Γ in one to three of its cells.", "known_error": "In our tests, mostly on vacancies, H and main-group guests in oxides and nitrides, a site's thermodynamic level in HSE06 moved by 0.05 eV in VASP at the same structures (root mean square), by 0.2 in a cell four times as large, and by 0.2 with 60% more starts, which moved a mean of six sites by 0.1. Most hardly moved, and a few by 1 eV or more. Those starts moved HSE06's vertical levels by 0.4 eV, and formation energies in both HSE06 and r²SCAN by 0.2, apart from two sites in Si₃N₄. Where we compared them, HSE06's gaps of such cells lay from about 1.5 eV under measured ones (SiO₂ and AlN) to about 1 over (Nb₂O₅), so whether a level near an edge is in a real film's gap isn't settled.", "check_against_measurements": "In HSE06, eleven vertical levels in amorphous oxides were 0.9 eV from measured absorption, photoemission and detrapping energies (root mean square), which misses our bar of 0.6, though an absorption also has the attraction that these leave out. The error in a change was 1.2 eV, against 2.1 for predicting none. HSE06's thermodynamic levels in two silicate glasses failed against redox potentials in melts: under 80% of pairs were in order, and changes were worse than predicting none. A melt compensates each charge and these cells don't, and the errors follow the defect's charge, by about 1 eV for each unit.", "definitions": "A level is the Fermi level at which two relaxed charges are equal in energy, whatever barrier lies between them. A vertical level keeps the atoms of its first charge, and has no attraction between electron and hole. Each method's edges are its own highest filled and lowest empty levels of the same cell with nothing added. They can be tail states, and they and the film's own traps can lie on the miscoordinated atoms that a fast quench leaves. U is the level at which a charge gains an electron less that at which it loses one. It is given only at sites where every carrier is on or beside the defect, and the spin on the Ba changes in both steps with no bond between anions made or broken, so its mean needn't be the difference of the mean levels. A carrier counts as spread if under about half of it lies in a sphere of 15 atoms' volume. So small a cell can't hold a shallow, hydrogen-like state. A state with no unpaired electron is spin-restricted. Each method has its own state of each charge, which is the lowest that it found, except that one with a spread carrier has to be 0.7 eV lower to count, and one with a carrier trapped elsewhere 0.5 eV. Charges that weren't tried can be lower, as the film itself can trap further carriers. A bond is any contact within 0.45 Å of the covalent radii's sum that no third atom bridges at over 80°. Formation energies have the Fermi level at the method's own valence edge, and exchange atoms with bcc Ba and fcc Al. They leave out what the glass itself gained, where undoing the defect shows a gain. If the Ba held all the change, its formal valence would be the charge plus 3. An atom's spin or share is that in its Voronoi cell.", "charges_tried": ["0", "−1"], "site": "6 of 6", "place_angstrom": [2.15, 4.43, 6.67], "bonds_of_the_Al_that_was_there_in_r2scan": "O at 1.72, O at 1.73, O at 1.75, O at 1.76 Å", "the_host_cells_atoms_by_number_of_bonds_in_r2scan": {"Al": {"4": 23, "5": 18, "6": 3}, "O": {"2": 2, "3": 60, "4": 4}}, "structure_before_relaxing_made_from_the_r2scan_host": {"lattice_angstrom": [[10.379, -0.126, -0.168], [-0.122, 10.994, 0.298], [-0.164, 0.294, 10.325]], "positions_angstrom": {"Al1": [9.37, 5.5, 9.98], "Al2": [4.65, 4.14, 8.92], "Al3": [6.24, 9.67, 0.53], "Al4": [5.31, 1.0, 8.33], "Al5": [9.16, 10.41, 7.39], "Al6": [10.15, 7.38, 1.06], "Al7": [6.72, 7.25, 6.27], "Al8": [5.57, 5.66, 3.26], "Al9": [0.75, 8.6, 6.04], "Al10": [1.83, 10.7, 7.97], "Al11": [3.55, 9.36, 9.43], "Al12": [1.16, 7.33, 8.89], "Al13": [2.05, 1.73, 5.33], "Al14": [7.47, 1.43, 6.8], "Al15": [10.28, 11.08, 3.56], "Al16": [8.65, 8.2, 3.78], "Al17": [3.04, 5.98, 4.01], "Al18": [3.95, 3.55, 1.84], "Al19": [4.0, 6.62, 7.93], "Al20": [2.92, 0.42, 2.65], "Al21": [7.67, 2.97, 0.29], "Al22": [0.22, 1.63, 0.87], "Al23": [8.01, 4.48, 5.14], "Al24": [8.55, 0.62, 9.44], "Al25": [1.61, 8.7, 3.57], "Al26": [1.1, 4.72, 2.21], "Al27": [7.91, 8.29, 9.04], "Al28": [9.87, 2.8, 3.22], "Al29": [7.86, 5.78, 2.03], "Al30": [0.35, 6.05, 4.68], "Al31": [4.38, 8.55, 2.34], "Al32": [7.7, 0.39, 2.15], "Al33": [0.78, 10.07, 10.88], "Al34": [10.03, 5.36, 7.37], "Al35": [4.69, 3.72, 5.64], "Al36": [6.99, 10.04, 4.84], "Al37": [2.98, 2.4, 10.17], "Al38": [3.97, 9.02, 6.15], "Al39": [5.11, 0.81, 4.88], "Al40": [5.52, 6.89, 0.17], "Al41": [7.06, 4.31, 7.69], "Al42": [6.58, 2.65, 3.2], "Al43": [0.52, 2.28, 8.1], "O44": [4.55, 5.19, 4.71], "O45": [7.18, 8.22, 4.81], "O46": [6.41, 8.48, 9.95], "O47": [0.77, 9.97, 4.61], "O48": [6.97, 5.53, 6.29], "O49": [1.69, 1.3, 7.05], "O50": [0.57, 3.09, 1.83], "O51": [8.92, 2.34, 10.09], "O52": [8.6, 4.95, 8.4], "O53": [5.81, 9.51, 2.21], "O54": [10.44, 4.52, 3.46], "O55": [5.61, 1.06, 6.58], "O56": [8.2, 3.13, 3.87], "O57": [7.76, 3.13, 6.46], "O58": [5.17, 9.98, 5.28], "O59": [2.89, 7.78, 8.69], "O60": [2.81, 4.63, 2.67], "O61": [3.76, 3.77, 0.11], "O62": [8.71, 7.18, 10.12], "O63": [7.9, 10.87, 6.22], "O64": [0.64, 3.85, 7.33], "O65": [8.39, 4.48, 0.94], "O66": [7.63, 10.67, 0.83], "O67": [3.2, 5.08, 7.87], "O68": [5.5, 3.97, 2.48], "O69": [1.29, 2.3, 9.73], "O70": [0.74, 8.18, -0.24], "O71": [4.92, 7.58, 6.72], "O72": [1.93, 5.6, 5.42], "O73": [5.42, 2.56, 4.56], "O74": [4.33, 7.06, 3.25], "O75": [9.32, 1.2, 2.35], "O76": [6.41, 3.8, 9.38], "O77": [3.05, 9.62, 2.83], "O78": [6.94, 1.99, 1.59], "O79": [3.31, 0.85, 4.36], "O80": [7.06, 1.18, 8.53], "O81": [4.19, 8.06, 0.6], "O82": [9.46, 1.14, 7.66], "O83": [2.98, 3.16, 5.77], "O84": [8.5, 10.0, 3.59], "O85": [2.47, 8.45, 5.41], "O86": [6.21, 6.28, 1.62], "O87": [0.34, 5.85, 1.19], "O88": [2.14, 10.47, 9.74], "O89": [10.05, 7.63, 4.68], "O90": [1.61, 6.89, 3.4], "O91": [10.93, 8.78, 1.91], "O92": [3.58, 1.74, 1.61], "O93": [5.32, 3.91, 7.24], "O94": [10.02, 11.2, 10.48], "O95": [4.12, 2.17, 8.88], "O96": [3.39, 10.0, 7.56], "O97": [0.5, 5.73, 9.14], "O98": [4.87, 10.58, 9.69], "O99": [1.16, 11.48, 2.37], "O100": [6.63, 0.63, 3.67], "O101": [5.1, 6.08, 9.18], "O102": [7.79, 7.94, 7.4], "O103": [0.53, 7.24, 7.24], "O104": [0.4, 9.88, 7.29], "O105": [7.31, 5.49, 3.72], "O106": [0.53, 1.77, 4.43], "O107": [8.49, 9.93, 8.92], "O108": [8.81, 7.24, 2.33], "O109": [9.52, 5.26, 5.68], "Ba110": [2.15, 4.43, 6.67]}}, "gap_in_hse06_ev": 5.28, "gap_in_r2scan_ev": 4.16, "levels": [{"charges": "0/−1", "above_valence_edge_in_hse06_ev": 1.19, "below_conduction_edge_in_hse06_ev": 4.09, "above_valence_edge_in_r2scan_ev": 0.45, "notes_on_hse06": ["Here the spin changes on the atoms beside the Ba, and hardly on the Ba itself."]}], "vertical_levels": [{"from_charge": "0", "to_charge": "−1", "above_valence_edge_in_hse06_ev": 2.89, "below_conduction_edge_in_hse06_ev": 2.39}, {"from_charge": "−1", "to_charge": "0", "above_valence_edge_in_hse06_ev": -0.17, "below_conduction_edge_in_hse06_ev": 5.45, "notes_on_hse06": ["Here it lies within the valence band."]}], "states_in_hse06": [{"charge": "0", "unpaired_electrons": 1, "carriers": "on or beside the defect", "lowest_of_the_charges_tried_at_fermi_levels": "below 1.19 eV", "formation_energy_in_r2scan_ev": 6.26, "bonds_of_the_added_Ba": "O at 2.35, O at 2.50, O at 2.56, O at 2.62, O at 2.81, O at 2.82, O at 2.92, O at 2.98, O at 3.10 Å", "atoms_with_most_spin": [{"atom": "O72", "spin": 0.81, "from_the_added_atom_angstrom": 2.8, "bonds": "Al at 1.90, Al at 1.93, Ba at 2.82 Å"}], "other_minima": [{"uncorrected_energy_over_this_in_hse06_ev": 0.47, "unpaired_electrons": 1}], "unpaired_electrons_tried_in_either_method": [1], "starts": {"HSE06": 3, "r²SCAN": 12}, "largest_force_ev_per_angstrom": 0.025, "relaxed_positions_of_atoms_that_moved_over_0.15_angstrom": {"Al2": [4.89, 4.09, 9.38], "Al5": [8.84, 10.04, 7.4], "Al7": [6.88, 7.36, 6.33], "Al12": [1.29, 7.38, 8.77], "Al13": [2.0, 1.89, 5.43], "Al18": [3.87, 3.44, 1.99], "Al19": [4.8, 6.61, 7.95], "Al20": [2.86, 0.38, 2.8], "Al21": [7.84, 2.97, 0.25], "Al27": [7.67, 8.06, 8.93], "Al35": [4.65, 3.86, 5.71], "Al37": [3.02, 2.17, 10.29], "Al39": [5.04, 0.92, 4.99], "Al40": [5.3, 6.88, 0.32], "Al41": [7.06, 4.77, 7.72], "Al43": [0.25, 2.13, 8.21], "O46": [6.23, 8.39, 9.98], "O48": [7.02, 5.62, 6.08], "O52": [8.67, 5.11, 8.4], "O55": [5.52, 1.18, 6.68], "O57": [7.52, 3.28, 6.6], "O59": [3.09, 7.65, 8.55], "O61": [3.67, 3.6, 0.24], "O63": [7.73, 10.91, 6.24], "O64": [0.22, 3.67, 7.48], "O67": [4.6, 5.89, 9.59], "O71": [5.03, 7.72, 6.58], "O73": [5.46, 2.66, 4.67], "O76": [6.58, 3.89, 9.34], "O81": [4.0, 8.09, 0.63], "O82": [9.28, 0.94, 7.67], "O92": [3.6, 1.62, 1.72], "O93": [4.93, 4.64, 7.44], "O95": [4.26, 2.25, 9.01], "O101": [6.59, 6.66, 8.19], "O102": [8.15, 8.32, 7.17], "O105": [7.36, 5.39, 3.61], "O107": [8.23, 9.81, 9.04], "Ba110": [2.4, 4.36, 8.03]}}, {"charge": "−1", "unpaired_electrons": 0, "lowest_of_the_charges_tried_at_fermi_levels": "above 1.19 eV", "formation_energy_in_r2scan_ev": 6.71, "correction_included_in_hse06_ev": -0.15, "bonds_of_the_added_Ba": "O at 2.39, O at 2.45, O at 2.50, O at 2.57, O at 2.60, O at 3.13, O at 3.17, O at 3.17, O at 3.23 Å", "other_minima": [{"uncorrected_energy_over_this_in_hse06_ev": 0.24, "unpaired_electrons": 0}], "unpaired_electrons_tried_in_either_method": [0], "starts": {"HSE06": 2, "r²SCAN": 8}, "largest_force_ev_per_angstrom": 0.015, "relaxed_positions_of_atoms_that_moved_over_0.15_angstrom": {"Al2": [4.84, 4.07, 9.33], "Al5": [8.86, 10.04, 7.4], "Al7": [6.91, 7.35, 6.33], "Al18": [3.86, 3.43, 1.93], "Al19": [4.85, 6.63, 7.97], "Al27": [7.68, 8.07, 8.94], "Al37": [2.98, 2.22, 10.21], "Al40": [5.31, 6.86, 0.33], "Al41": [7.05, 4.75, 7.72], "Al43": [0.3, 2.15, 8.14], "O46": [6.23, 8.38, 9.99], "O48": [7.03, 5.61, 6.09], "O56": [8.26, 3.02, 3.96], "O57": [7.51, 3.26, 6.59], "O59": [3.06, 7.67, 8.57], "O61": [3.64, 3.62, 0.19], "O64": [0.23, 3.69, 7.45], "O67": [4.61, 5.9, 9.57], "O71": [5.04, 7.72, 6.59], "O73": [5.55, 2.62, 4.66], "O76": [6.55, 3.88, 9.35], "O81": [4.0, 8.06, 0.64], "O82": [9.29, 0.96, 7.67], "O83": [3.19, 3.03, 5.91], "O93": [5.0, 4.62, 7.44], "O95": [4.25, 2.24, 8.97], "O101": [6.62, 6.68, 8.19], "O102": [8.17, 8.32, 7.17], "O105": [7.32, 5.33, 3.62], "O107": [8.22, 9.82, 9.03], "Ba110": [2.41, 4.64, 7.66]}}]}